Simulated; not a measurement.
{"material": "amorphous SiO₂/largely crystalline HfO₂ with an oxide layer of 50% Ge and 50% Lu, at 10.9×10¹⁴ cations/cm²", "family": "thinner and thicker dipole layers between amorphous silica and largely crystalline hafnia", "design": {"dopant": "Ge", "codopant": "Lu", "share": 50, "cations": 12}, "added_cations_1e14_per_cm2": {"Ge": 5.44, "Lu": 5.44}, "method": "Learned potentials made this structure. NEP89 quenched the two films, and PET-MAD relaxed them, and then, with every mass set to 25 u, melted the middle of the stack at 5000 K, held it at 3200 K for 4.5 ps, cooled it to 1400 K in 9 ps and then to 100 K, and relaxed it. r²SCAN at 500 eV (PAW, Γ point, dipole correction) then relaxed it for up to 12 steps, towards 0.12 eV/Å. Atoms tagged 0 stayed where the potentials put them, and those tagged 2 moved as one body. The undoped stacks' and crystalline oxides' values were calculated beforehand in the DFT code, with the same PAW files. A threshold shift is the vacuum step of a blank, which is the same stack with a layer of HfO₂, less this stack's. The blank's layer has as many cations as this one. What HSE06 adds to the blank is taken from a blank with eight. No cell was tested for whether bonds still join the silica to the hafnia.", "check_against_measurements": "At this dose the method failed its check. With La, Al and Y, mean shifts from the blank were 0.37 V off, where predicting no shift gives 0.29, though the three came out in the measured order. From the stack with no layer, which wasn't the check's zero, they were 0.20 V off. The measured values were interpolated or scaled from other doses, and the other elements and quantities are unchecked at this one. No measured shift was compared for Ge. No measured shift was compared for Lu.", "limits": "There is no silicon channel, gate metal or fixed charge, and the layer was put at the interface by hand. The potentials have no explicit long-range electrostatics. PET-MAD's energies favour large dipoles more than r²SCAN's do, so it probably exaggerates differences between layers. The slab's free faces can set its gap. The melt's height is fixed by an assumed volume for each oxide, which the added thickness mostly repeats.", "note": "This is one small glass. Its step scatters from glass to glass by 0.6 to 1.2 V, depending on the layer, so only the mean of many is a prediction. A state's shares are as the DFT code divides it among the atoms, and another division would give other shares.", "zero_of_the_shifts": "The blank only adds HfO₂ to HfO₂, which should shift nothing, yet its vacuum step lies 0.41 ± 0.05 V from that of the stack with no layer, for an unknown cause. So the zero of these shifts is unsure by about that much, and those from the blank were mostly more negative than the measured ones. This layer's mean shift is negative from the blank and positive from the stack with no layer, so the calculation doesn't show which way it moves a threshold.", "threshold_shift_of_all_cells_V": {"mean": -0.181, "standard_error": 0.082, "cells": 127, "mean_from_the_stack_with_no_layer": 0.219}, "r2SCAN": {"vacuum_step_hafnia_less_silica_eV": -2.636, "slab_gap_eV": 3.391, "highest_filled_state_shares": {"Si": 0.03, "O": 0.91, "Hf": 0.01, "Ge": 0.0, "Lu": 0.06}, "lowest_empty_state_shares": {"Si": 0.0, "O": 0.4, "Hf": 0.58, "Ge": 0.01, "Lu": 0.0}, "threshold_shift_V": 0.053, "largest_force_left_eV_per_angstrom": 0.079, "dopants": {"Ge": {"effective_coordination_number": 4.42, "oxygen_bond_angstrom": 1.796, "share_of_its_oxygens_on_Si": 0.12, "share_of_its_oxygens_on_Hf": 0.54}, "Lu": {"effective_coordination_number": 5.34, "oxygen_bond_angstrom": 2.202, "share_of_its_oxygens_on_Si": 0.43, "share_of_its_oxygens_on_Hf": 0.32}}, "Si_O_Si_bridges": 41, "oxygens_on_one_Si": 14, "O_O_bonds": 0}, "structure_from_the_learned_potentials": {"cell_angstrom": [10.5, 10.5, 30.0], "elements": "Si O O O O O Si O O O O O Si Si O Si O O O Si O O O Si O Si Si Si O O Si Si O Si Si Si O O O Si Si O Si O O Si O O O O O Si O Si O O O O Si O Si O Si O O O O O O O O O O O O O O O Hf Hf O O O O O Hf Hf Hf Hf O O O O O O O Hf O Hf Hf O Hf O Hf Hf O O O O O Hf O O O O O O Hf O O O Hf O O Hf Hf O Hf O O Hf O Hf Hf O Hf O O O O O O Hf Hf Ge O O O O O Lu O O O O O O O Lu Lu Lu O O O Ge O Lu Lu Ge O O O Ge Ge O Ge O", "tags": "110111110011111110000100100001110110001000001000001010101010001011100111111222121221212111212211212222212221112112122112121111122212212211122211111111111111111111111111111111111", "positions_angstrom": [[0.687, 1.968, 11.342], [2.915, 5.288, 12.656], [5.498, 1.942, 7.583], [4.935, 8.756, 11.63], [6.222, 1.893, 20.951], [3.63, 7.503, 9.855], [2.42, 6.635, 9.229], [4.275, 3.131, 11.71], [8.62, 5.064, 6.483], [3.021, 6.167, 7.789], [7.743, 0.77, 14.908], [7.144, 4.573, 11.5], [5.116, 7.89, 10.312], [0.202, 3.744, 15.419], [2.514, 9.287, 12.754], [9.692, 6.771, 12.824], [5.945, 6.537, 10.716], [2.45, 4.68, 5.58], [6.457, 4.384, 7.812], [3.416, 8.642, 6.044], [3.221, 0.674, 7.223], [8.064, 5.868, 9.155], [1.993, 8.897, 6.84], [6.089, 3.212, 6.761], [0.032, 8.172, 13.083], [8.752, 9.887, 7.105], [2.376, 6.126, 6.275], [6.188, 8.374, 7.595], [5.011, 3.895, 5.757], [4.049, 1.475, 9.669], [1.609, 4.997, 11.74], [3.72, 1.72, 11.261], [9.232, 0.253, 5.806], [7.571, 5.897, 10.729], [0.321, 9.409, 16.376], [0.744, 7.982, 7.367], [3.233, 3.182, 7.576], [9.786, 8.64, 7.278], [1.107, 7.55, 8.9], [7.53, 5.58, 7.599], [8.826, 3.444, 6.384], [0.48, 1.343, 7.423], [0.002, 1.269, 5.864], [3.533, 9.895, 5.014], [2.058, 5.422, 10.208], [3.462, 3.5, 5.976], [7.404, 2.807, 5.913], [4.726, 8.61, 6.978], [8.807, 0.345, 8.425], [3.287, 2.171, 5.07], [0.867, 9.841, 14.838], [3.953, 1.818, 8.125], [10.231, 1.227, 12.36], [2.821, 0.724, 5.617], [1.042, 3.5, 11.713], [9.991, 2.781, 5.457], [7.549, 8.298, 14.375], [9.069, 2.975, 7.926], [4.09, 9.625, 12.711], [6.768, 6.92, 7.177], [9.789, 1.638, 8.484], [0.836, 6.633, 6.437], [1.43, 8.642, 13.814], [7.237, 9.408, 6.931], [4.453, 0.654, 12.296], [10.457, 1.919, 9.891], [0.323, 5.844, 12.168], [3.229, 7.18, 5.363], [1.272, 0.677, 5.103], [8.528, 6.868, 11.644], [9.061, 6.226, 14.236], [6.028, 8.6, 9.186], [0.868, 1.751, 20.465], [6.379, 3.323, 15.726], [6.199, 8.845, 20.911], [10.039, 5.406, 24.937], [1.982, 5.412, 24.976], [7.55, 3.664, 23.168], [2.531, 2.175, 19.339], [0.834, 0.156, 24.557], [8.953, 5.383, 21.219], [10.076, 3.655, 22.98], [1.983, 8.905, 24.976], [3.967, 3.598, 19.209], [4.783, 5.418, 24.918], [10.198, 0.151, 20.934], [3.414, 8.91, 23.442], [10.37, 3.729, 20.869], [8.378, 7.15, 15.864], [3.705, 8.905, 21.254], [4.785, 1.917, 24.92], [0.863, 9.073, 20.677], [10.076, 7.158, 22.98], [4.824, 7.162, 22.959], [8.961, 1.989, 21.33], [6.185, 7.109, 18.913], [8.667, 5.413, 23.464], [3.592, 6.806, 19.435], [8.666, 1.914, 23.464], [0.834, 7.158, 24.559], [7.552, 7.165, 23.169], [6.075, 0.166, 24.552], [4.783, 8.915, 24.916], [7.69, 8.912, 19.494], [0.835, 3.657, 24.559], [2.296, 0.158, 23.158], [4.824, 3.661, 22.963], [4.903, 9.303, 14.103], [1.14, 6.854, 19.365], [0.946, 5.519, 21.428], [6.076, 3.664, 24.551], [7.924, 9.003, 17.452], [3.64, 5.303, 21.323], [7.223, 5.415, 24.981], [3.633, 0.284, 19.238], [2.298, 3.661, 23.161], [10.039, 8.914, 24.936], [7.744, 5.387, 19.428], [8.793, 7.186, 19.405], [1.985, 1.907, 24.976], [9.224, 3.222, 14.795], [6.076, 7.165, 24.548], [6.23, 5.437, 20.884], [5.146, 6.389, 13.8], [5.021, 7.152, 20.847], [8.223, 3.514, 16.568], [3.682, 1.922, 21.272], [3.415, 1.91, 23.444], [7.226, 1.917, 24.986], [7.548, 0.167, 23.17], [5.127, 3.641, 20.814], [7.223, 8.917, 24.982], [3.414, 5.413, 23.444], [4.934, 0.125, 20.876], [2.295, 7.16, 23.157], [8.666, 8.916, 23.462], [4.276, 8.834, 17.794], [3.48, 0.896, 14.972], [2.036, 1.93, 17.494], [4.823, 0.164, 22.963], [10.043, 1.907, 24.932], [10.074, 0.154, 22.977], [10.264, 7.212, 20.856], [7.729, 1.96, 19.582], [5.87, 7.859, 14.401], [6.04, 10.316, 16.411], [7.911, 5.469, 17.225], [8.803, 0.16, 19.493], [8.972, 3.662, 19.361], [4.143, 5.91, 16.914], [2.388, 8.704, 19.17], [1.538, 4.038, 19.601], [4.685, 1.707, 17.224], [10.09, 7.976, 16.238], [6.207, 0.106, 19.117], [6.511, 3.684, 18.993], [10.206, 3.84, 16.946], [3.472, 3.604, 15.649], [4.915, 3.867, 17.226], [2.955, 5.679, 14.808], [5.142, 4.952, 12.133], [8.9, 8.889, 21.331], [9.716, 0.13, 16.434], [6.158, 7.41, 16.146], [2.6, 2.07, 15.836], [1.028, 4.963, 14.898], [9.816, 1.069, 14.316], [5.55, 1.391, 15.025], [2.244, 5.618, 20.114], [1.36, 9.469, 17.561], [7.886, 1.696, 17.514], [2.218, 7.6, 14.706], [7.885, 0.078, 16.567], [5.052, 7.255, 17.508], [2.162, 1.297, 11.311], [4.937, 0.068, 17.807], [1.012, 2.326, 15.052]]}, "structure_after_r2SCAN": {"cell_angstrom": [10.5, 10.5, 30.0], "elements": "Si O O O O O Si O O O O O Si Si O Si O O O Si O O O Si O Si Si Si O O Si Si O Si Si Si O O O Si Si O Si O O Si O O O O O Si O Si O O O O Si O Si O Si O O O O O O O O O O O O O O O Hf Hf O O O O O Hf Hf Hf Hf O O O O O O O Hf O Hf Hf O Hf O Hf Hf O O O O O Hf O O O O O O Hf O O O Hf O O Hf Hf O Hf O O Hf O Hf Hf O Hf O O O O O O Hf Hf Ge O O O O O Lu O O O O O O O Lu Lu Lu O O O Ge O Lu Lu Ge O O O Ge Ge O Ge O", "tags": "110111110011111110000100100001110110001000001000001010101010001011100111111222121221212111212211212222212221112112122112121111122212212211122211111111111111111111111111111111111", "positions_angstrom": [[0.674, 1.95, 11.31], [2.833, 5.317, 12.497], [5.498, 1.942, 7.583], [4.876, 8.653, 11.638], [5.878, 1.892, 20.74], [3.562, 7.426, 9.899], [2.362, 6.594, 9.208], [4.312, 3.01, 11.92], [8.62, 5.064, 6.483], [3.021, 6.167, 7.789], [7.455, 0.772, 14.667], [7.101, 4.538, 11.443], [5.06, 7.836, 10.28], [-0.045, 3.778, 15.123], [2.36, 9.239, 12.626], [9.579, 6.756, 12.744], [5.9, 6.481, 10.625], [2.45, 4.68, 5.58], [6.457, 4.384, 7.812], [3.416, 8.642, 6.044], [3.221, 0.674, 7.223], [8.08, 5.853, 9.139], [1.993, 8.897, 6.84], [6.089, 3.212, 6.761], [-0.112, 8.162, 13.004], [8.752, 9.887, 7.105], [2.376, 6.126, 6.275], [6.188, 8.374, 7.595], [5.011, 3.895, 5.757], [4.072, 1.539, 9.69], [1.489, 4.984, 11.646], [3.719, 1.681, 11.28], [9.232, 0.253, 5.806], [7.522, 5.868, 10.677], [0.061, 9.465, 16.219], [0.744, 7.982, 7.367], [3.233, 3.182, 7.576], [9.786, 8.64, 7.278], [1.084, 7.551, 8.902], [7.53, 5.58, 7.599], [8.826, 3.444, 6.384], [0.48, 1.343, 7.423], [0.002, 1.269, 5.864], [3.533, 9.895, 5.014], [1.929, 5.33, 10.097], [3.462, 3.5, 5.976], [7.404, 2.807, 5.913], [4.726, 8.61, 6.978], [8.807, 0.345, 8.425], [3.287, 2.171, 5.07], [0.68, 9.868, 14.713], [3.953, 1.818, 8.125], [10.208, 1.104, 12.231], [2.821, 0.724, 5.617], [0.965, 3.474, 11.761], [9.991, 2.781, 5.457], [7.376, 8.278, 14.241], [9.069, 2.975, 7.926], [3.944, 9.528, 12.642], [6.768, 6.92, 7.177], [9.789, 1.638, 8.484], [0.836, 6.633, 6.437], [1.273, 8.655, 13.724], [7.237, 9.408, 6.931], [4.407, 0.543, 12.267], [10.483, 1.97, 9.858], [0.201, 5.855, 12.028], [3.229, 7.18, 5.363], [1.272, 0.677, 5.103], [8.403, 6.884, 11.598], [8.924, 6.211, 14.153], [5.967, 8.594, 9.186], [0.532, 1.769, 20.245], [6.136, 3.335, 15.481], [5.852, 8.866, 20.685], [9.687, 5.416, 24.704], [1.63, 5.421, 24.743], [7.198, 3.673, 22.935], [2.199, 2.181, 19.102], [0.482, 0.166, 24.324], [8.606, 5.381, 20.994], [9.724, 3.665, 22.746], [1.631, 8.915, 24.743], [3.634, 3.605, 18.974], [4.432, 5.427, 24.685], [9.876, 0.166, 20.699], [3.062, 8.92, 23.208], [10.032, 3.731, 20.63], [8.188, 7.146, 15.743], [3.354, 8.918, 21.024], [4.433, 1.927, 24.686], [0.526, 9.077, 20.475], [9.724, 7.167, 22.747], [4.473, 7.172, 22.726], [8.618, 2.003, 21.106], [5.874, 7.122, 18.725], [8.315, 5.423, 23.231], [3.264, 6.799, 19.213], [8.315, 1.923, 23.231], [0.482, 7.168, 24.325], [7.2, 7.175, 22.935], [5.723, 0.175, 24.318], [4.432, 8.925, 24.682], [7.365, 8.929, 19.272], [0.484, 3.667, 24.326], [1.944, 0.167, 22.925], [4.472, 3.67, 22.73], [4.645, 9.204, 14.079], [0.806, 6.874, 19.144], [0.598, 5.53, 21.202], [5.725, 3.674, 24.318], [7.65, 9.038, 17.254], [3.28, 5.302, 21.102], [6.872, 5.425, 24.748], [3.322, 0.305, 19.01], [1.947, 3.67, 22.928], [9.687, 8.924, 24.703], [7.408, 5.39, 19.216], [8.462, 7.192, 19.186], [1.634, 1.917, 24.743], [8.973, 3.222, 14.532], [5.725, 7.175, 24.315], [5.871, 5.451, 20.678], [5.01, 6.336, 13.714], [4.688, 7.164, 20.622], [7.984, 3.524, 16.318], [3.333, 1.935, 21.05], [3.064, 1.92, 23.211], [6.875, 1.926, 24.753], [7.196, 0.177, 22.936], [4.782, 3.647, 20.584], [6.872, 8.926, 24.749], [3.063, 5.422, 23.211], [4.606, 0.143, 20.638], [1.944, 7.17, 22.924], [8.314, 8.926, 23.229], [3.991, 8.848, 17.605], [3.217, 0.893, 14.767], [1.727, 1.944, 17.264], [4.471, 0.173, 22.73], [9.692, 1.917, 24.699], [9.723, 0.164, 22.744], [9.928, 7.228, 20.622], [7.392, 1.963, 19.36], [5.703, 7.828, 14.279], [5.755, 10.358, 16.185], [7.599, 5.436, 17.049], [8.479, 0.172, 19.28], [8.653, 3.66, 19.113], [3.886, 5.915, 16.718], [2.087, 8.715, 18.98], [1.201, 4.045, 19.374], [4.391, 1.738, 17.015], [9.872, 8.011, 16.122], [5.9, 0.131, 18.893], [6.176, 3.682, 18.83], [9.944, 3.962, 16.642], [3.211, 3.608, 15.464], [4.675, 3.864, 17.008], [2.767, 5.685, 14.642], [5.094, 4.92, 12.079], [8.558, 8.902, 21.109], [9.423, 0.153, 16.218], [5.95, 7.416, 16.018], [2.332, 2.074, 15.619], [0.84, 4.939, 14.568], [9.558, 1.065, 14.122], [5.284, 1.422, 14.697], [1.902, 5.625, 19.88], [1.041, 9.588, 17.449], [7.608, 1.723, 17.292], [2.041, 7.626, 14.651], [7.586, 0.1, 16.335], [4.773, 7.274, 17.306], [2.159, 1.31, 11.289], [4.643, 0.096, 17.562], [0.748, 2.331, 14.84]]}, "run_times": ["melt and quench of 2 cells with the learned potential PET-MAD, 64 runs (177 atoms): 4,263 to 6,006 s each on 4 vCPUs (AMD EPYC).", "r²SCAN relaxation, 127 runs (177 atoms): 154 to 1,325 s each on 16 vCPUs (AMD EPYC, Intel Xeon).", "HSE06 single point, 4 runs (177 atoms): 616 to 988 s each on 16 vCPUs (AMD EPYC, Intel Xeon).", "r²SCAN relaxation (177 atoms): 655 s on 16 vCPUs (Intel Xeon)."]}